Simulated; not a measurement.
{"subject": "A step of wet etching: the Si–H bond of Si–H at a corner of a ten-atom cage cut from silicon and capped with H, as on a (111) face, attacked in water by H₂O₂ with HCl, as an oxidant, with 3 further water molecules", "context": "The cluster is a free molecule that stands for one site of silicon, with no lattice to hold it. The etchant is met in the SC-2 clean. Clusters and etchants are crossed systematically, so this needn't be a workable etch, and one step's rate isn't a film's etch rate.", "cluster_smiles": "[SiH2]1[SiH]2[SiH2][SiH]3[SiH2][SiH]1[SiH2][Si:1]([H:2])([SiH2]2)[SiH2]3", "etchant_smiles": "[OH:3][OH:4].Cl", "numbered_atoms": "1 is the centre, 2 leaves it, and 3 or an atom like it attacks, and parts from 4. Protons on N, O, S and halogens are free to move, so the names are of the starting forms.", "total_charge": 0, "method": {"search": "A learned potential (OrbMol-v2), with a correction for the solvent that we fitted to DFT, searched at random for the complexes, intermediates and saddles, with protons passing directly or by way of the other molecules. It kept only paths on which the named etchant breaks the named bond, though a water may bind the centre too, and which leave the cluster's other bonds whole. So an attack by another of the molecules, on another bond or on a capping group may be faster. Most of that search ran on a quicker network that we taught to copy the potential, which then refined the lowest. A further search sought only a 1,2-shift, in which the oxidant's O binds one end of the bond, and the other end moves on to it as the oxidant splits. All structures are closed shells, so no path by way of radicals, or of the solid's own electrons and holes, was searched.", "structures_and_vibrations": "B3LYP-D4 in PySCF, in a C-PCM continuum of water with SMD's radii (but at least 2 Å for metals), then converged the lowest candidates, followed each saddle downhill to both its ends by relaxations in short steps, and gave the vibrations, by differences of its forces. Its basis is def2-SVP on H to F, and def2-TZVP on heavier atoms without the main groups' f functions, with diffuse functions on N, chalcogens and halogens. Every structure, vibration and energy here is from DFT or beyond. ", "energies": "Final energies are single points by PySCF, in the def2-TZVPD basis with density fitting, in SMD's continuum of water at 25 °C, with SMD18's radii for Br and I and at least 2 Å for each metal. Elements past Kr have def2's scalar-relativistic core potentials, and there is no other relativity, no spin–orbit coupling and no counterpoise correction. The second continuum is C-PCM, with 1.2 times the van der Waals radii (1.32 Å for H, and at least 2.4 Å for metals) and no surface tensions. The values in a vacuum are on the same structures. There most ions with two or more negative charges don't bind their last electrons, which only the basis holds in. CCSD(T) is a composite estimate of its basis limit in a vacuum, with ωB97M-V's solvation energy added: Hartree–Fock in quadruple zeta, MP2's correlation extrapolated from triple and quadruple zeta (both by PySCF), and Psi4's DLPNO-CCSD(T) less its local MP2 in triple zeta, with its normal cut-offs, but for a tight one on pairs and looser ones on triples. The bases are jun-cc-pV(n+d)Z for H, B to F and Al to Cl, cc-pwCVnZ for the d block, and aug-cc-pwCVnZ less its highest diffuse shell for the heavier p block, with core potentials from Cu on. The d block's outer cores and the heavier p block's d shells are correlated, and other cores are frozen. On 14 small reactions of ours, the local approximation was 0.014 eV (0.6% of their mean size) from canonical CCSD(T) on average, and at most 0.04 eV (3%), and bound every complex a little too weakly.", "charges_and_bond_orders": "Charges, Wiberg's bond orders (both in intrinsic atomic orbitals) and frontier levels are ωB97M-V's in SMD. Atoms are numbered by their lines in that point's own structure, and angles are in degrees.", "free_energies": "A free energy adds to each method's energy the zero-point and thermal terms of a rigid rotor and harmonic oscillator, with Grimme's free-rotor entropy for soft modes, at 1 mol/L. Each state is the lowest arrangement that was found for it, with no symmetry number or entropy of conformers, so values are for one bond. Changes of conformer and of hydrogen bonds, the moves of protons away from an intermediate's centre or within the reactants' and products' complexes, and a metal's uptake of water are all taken to be fast.", "barriers_and_rates": "The barrier is the largest rise in free energy along the path, from the separate reactants, their complex, or any intermediate that is reached before that rise's top. B3LYP-D4, with estimated thermal terms, judges which minima off the path are so reached. But where such a minimum seemed deep enough to raise the barrier, and its way in lay within about 30 kJ/mol of that top, ωB97M-V at 25 °C settles it for all methods. Every method's barrier is along the path that is lowest by ωB97M-V, which needn't be its own lowest. Rates are Eyring's, with no tunnelling or recrossing. The continuum is that of pure water at 25 °C at every temperature, which is a rough stand-in for a hot or concentrated bath, and its own entropy is counted in the energy. Bringing molecules together costs a gas's entropy here, so a barrier from the separate reactants probably grows too fast with temperature, by roughly 15 kJ/mol in 100 K, and these rates give no reliable activation energy."}, "known_errors": "These calculations missed their check against measurements, in every method. On 31 measured rates of molecules in water, ωB97M-V's barriers are 13 kJ/mol (17%) off on average, which is over a hundredfold in rate. It orders 49 of 53 clearly different pairs of molecules' rates rightly, but its differences are about as far off as the measured ones are large. Against 19 etch rates of Si, Ge and their compounds, each taken as one site's barrier, it's 27 kJ/mol (30%) off, and orders only 16 of 21 clear pairs rightly, so it doesn't predict selectivities. Its 22 activation energies are 30 kJ/mol (51%) too low on average. No molecule tested an oxidation, fluoride's attack on Si, or any bond of Si or Ge but Si–O, and nothing tested HfO₂, ZrO₂, a low-k film or any III–V compound but AlN. For Si–Si and Si–H bonds, ωB97M-V's barriers are 4 kJ/mol (5%) off on average against five etch rates of silicon, in baths with no oxidant. In our oxidations by peroxides, ωB97M-V is on average 14 kJ/mol (about 12% of the barrier) above CCSD(T) at 100 highest saddles whose O–O is over 1.7 Å, by up to 49, but on average level with it at 292 shorter ones. So a barrier with a long O–O is probably too high, and its choice between two mechanisms with unlike O–O lengths is unreliable. The products' complex is the lowest oxidised form that was found, which may lie further steps beyond the last saddle. In our own tests, three new searches in place of the one, with an earlier and less thorough way of following them up, moved 102 barriers by 4 kJ/mol (6%) on average, 13 of them by over 10, and by at most 26. Converging and vibrating the structures again in a triple-zeta basis on every atom moved 21 smaller cases' barriers by 1.2 kJ/mol (1.4%) on average, and by at most 4. The forces leave out the grid's response. Adding it, on a finer grid, moved 34 structures' free energies by 0.3 kJ/mol on average (0.4% of a typical barrier), and by at most 3.", "separate_reactants": {"about": "The zero of every level is the cluster alone at 1 mol/L, and the etchant together with its waters at 1 mol/L, each in the continuum. That leaves out the coming together of Cl⁻, H₃O⁺ and H₂O₂ from a dilute bath, whose free energy is +42 kJ/mol by ωB97M-V at 1 mol/L, from three waters round each.", "cluster": {"centre": "Si8", "centre's_charge": 0.03, "centre's_neighbours": [{"atoms": "Si8–H22", "group": "H, which leaves", "length_ang": 1.492, "bond_order": 0.96, "charge": -0.08}, {"atoms": "Si8–Si7", "group": "SiH₂(Si)", "length_ang": 2.347, "bond_order": 0.99, "charge": 0.24, "angle_from_the_leaving_atom": 110}, {"atoms": "Si8–Si9", "group": "SiH₂(Si)", "length_ang": 2.347, "bond_order": 0.99, "charge": 0.24, "angle_from_the_leaving_atom": 110}, {"atoms": "Si8–Si10", "group": "SiH₂(Si)", "length_ang": 2.347, "bond_order": 0.99, "charge": 0.24, "angle_from_the_leaving_atom": 110}], "highest_filled_eV": -9.508, "lowest_empty_eV": 0.382}, "etchant_with_its_waters": {"molecules": "H₂O₂ + Cl⁻ + H₃O⁺ + 2 H₂O", "highest_filled_eV": -9.955}}, "mechanism": "oxidation in one step", "lowest_path_found": [{"point": "the reactants' complex", "molecules": "Si₁₀H₁₆ + H₂O₂ + Cl⁻ + H₃O⁺ + 2 H₂O", "free_energy_at_25_C_kJ_per_mol": {"ωB97M-V": 31.5, "PBE0-D3(BJ)": 33.8, "r²SCAN-D4": 35.0, "LC-ωPBE-D3(BJ)": 28.9, "ωB97M-V in C-PCM": 36.0}, "energy_without_thermal_terms_by_ωB97M-V_kJ_per_mol": -20.9, "centre": "Si8", "centre's_charge": 0.04, "centre's_neighbours": [{"atoms": "Si8–H9", "group": "H, which leaves", "length_ang": 1.492, "bond_order": 0.96, "charge": -0.08}, {"atoms": "Si8–Si7", "group": "SiH₂(Si)", "length_ang": 2.346, "bond_order": 0.99, "charge": 0.24, "angle_from_the_leaving_atom": 110}, {"atoms": "Si8–Si10", "group": "SiH₂(Si)", "length_ang": 2.35, "bond_order": 0.99, "charge": 0.24, "angle_from_the_leaving_atom": 109}, {"atoms": "Si8–Si11", "group": "SiH₂(Si)", "length_ang": 2.346, "bond_order": 0.99, "charge": 0.24, "angle_from_the_leaving_atom": 110}]}, {"point": "saddle 1", "what": "Between the two ends of its descents, Si8–O12 forms, H9–O12 forms, Si8–H9 breaks, O12–O13 breaks, H33 moves from O12 to O15 and H36 moves from O17 to O13.", "unstable_mode_per_cm": "783i", "that_mode_mostly_changes": ["H9–O12", "Si8–H9", "O12–O13"], "free_energy_at_25_C_kJ_per_mol": {"ωB97M-V": 139.8, "PBE0-D3(BJ)": 114.4, "r²SCAN-D4": 81.0, "LC-ωPBE-D3(BJ)": 159.6, "ωB97M-V in C-PCM": 139.1}, "energy_without_thermal_terms_by_ωB97M-V_kJ_per_mol": 96.2, "centre": "Si8", "centre's_charge": 0.07, "centre's_neighbours": [{"atoms": "Si8–H9", "group": "H, which leaves", "length_ang": 1.575, "bond_order": 0.68, "charge": -0.0}, {"atoms": "Si8–Si7", "group": "SiH₂(Si)", "length_ang": 2.342, "bond_order": 0.99, "charge": 0.25, "angle_from_the_leaving_atom": 109}, {"atoms": "Si8–Si10", "group": "SiH₂(Si)", "length_ang": 2.342, "bond_order": 0.99, "charge": 0.25, "angle_from_the_leaving_atom": 109}, {"atoms": "Si8–Si11", "group": "SiH₂(Si)", "length_ang": 2.344, "bond_order": 0.98, "charge": 0.26, "angle_from_the_leaving_atom": 106}, {"atoms": "Si8–O12", "group": "OH(O)", "length_ang": 2.972, "bond_order": 0.11, "charge": -0.4, "hydrogen_bonds_accepted": 0, "angle_from_the_leaving_atom": 7}], "other_changing_bonds": [{"atoms": "H9–O12", "length_ang": 1.424, "bond_order": 0.24}, {"atoms": "O12–O13", "length_ang": 1.718, "bond_order": 0.67}, {"atoms": "O12–H33", "length_ang": 1.025, "bond_order": 0.67}, {"atoms": "O13–H36", "length_ang": 1.032, "bond_order": 0.64}, {"atoms": "O17–H36", "length_ang": 1.537, "bond_order": 0.19}]}, {"point": "the products' complex", "molecules": "Si₁₀H₁₆O + H₃O⁺ + Cl⁻ + 3 H₂O", "free_energy_at_25_C_kJ_per_mol": {"ωB97M-V": -392.9, "PBE0-D3(BJ)": -393.6, "r²SCAN-D4": -392.5, "LC-ωPBE-D3(BJ)": -396.0, "ωB97M-V in C-PCM": -392.2}, "energy_without_thermal_terms_by_ωB97M-V_kJ_per_mol": -450.2, "centre": "Si8", "centre's_charge": 0.52, "centre's_neighbours": [{"atoms": "Si8–H9", "group": "H(O), which leaves", "length_ang": 2.933, "bond_order": 0, "charge": 0.4}, {"atoms": "Si8–Si7", "group": "SiH₂(Si)", "length_ang": 2.346, "bond_order": 0.97, "charge": 0.22}, {"atoms": "Si8–Si10", "group": "SiH₂(Si)", "length_ang": 2.351, "bond_order": 0.96, "charge": 0.2}, {"atoms": "Si8–Si11", "group": "SiH₂(Si)", "length_ang": 2.353, "bond_order": 0.95, "charge": 0.18}, {"atoms": "Si8–O12", "group": "OH", "length_ang": 1.686, "bond_order": 0.72, "charge": -0.85, "hydrogen_bonds_accepted": 0}]}], "barrier": {"at_25_C_kJ_per_mol": {"ωB97M-V": 139.8, "PBE0-D3(BJ)": 114.4, "r²SCAN-D4": 81.0, "LC-ωPBE-D3(BJ)": 159.6, "ωB97M-V in C-PCM": 139.1}, "range_over_the_methods_kJ_per_mol": 78.6, "that_range_as_percent_of_ωB97M-V's_barrier": 56, "by_ωB97M-V_it_runs": "from the separate reactants to saddle 1", "its_parts_by_ωB97M-V_kJ_per_mol": {"energy_in_a_vacuum": 76.1, "the_continuum": 20.2, "zero_point_energy": -7.6, "thermal_enthalpy": 4.1, "minus_T_times_entropy": 47.1}, "the_same_rise_by_the_structures'_B3LYP-D4_kJ_per_mol": 108.3}, "rates": [{"celsius": 25, "barrier_by_ωB97M-V_kJ_per_mol": 139.8, "log10_of_the_rate_per_second_with_1_mol_per_L_of_etchant_with_its_parts_together": {"ωB97M-V": -11.7, "PBE0-D3(BJ)": -7.2, "r²SCAN-D4": -1.4, "LC-ωPBE-D3(BJ)": -15.2, "ωB97M-V in C-PCM": -11.6}}, {"celsius": 80, "barrier_by_ωB97M-V_kJ_per_mol": 149.4, "log10_of_the_rate_per_second_with_1_mol_per_L_of_etchant_with_its_parts_together": {"ωB97M-V": -9.2, "PBE0-D3(BJ)": -5.5, "r²SCAN-D4": -0.5, "LC-ωPBE-D3(BJ)": -12.2, "ωB97M-V in C-PCM": -9.1}}], "net_reaction": {"about": "That bond's reaction with the neutral reagent, between separate molecules in the continuum with no explicit water, each at 1 mol/L but for water, which is pure. The path's own products may differ from these, as by taking up water. Against eight measured equilibria, ωB97M-V's net reactions are 28 kJ/mol (109%) too favourable for the four in which HF replaces a borate's OH, and 6 (47%) off on average for the rest.", "smiles": "OO + [SiH2]1[SiH]2[SiH2][SiH]3[SiH2][SiH]1[SiH2][SiH]([SiH2]2)[SiH2]3 >> O + O[Si]12[SiH2][SiH]3[SiH2][SiH]([SiH2][SiH]([SiH2]3)[SiH2]1)[SiH2]2", "free_energy_at_25_C_kJ_per_mol": {"ωB97M-V": -394.9, "PBE0-D3(BJ)": -389.1, "r²SCAN-D4": -391.7, "LC-ωPBE-D3(BJ)": -395.0, "CCSD(T)": -404.4, "ωB97M-V in C-PCM": -392.3}, "energy_without_thermal_terms_by_ωB97M-V_kJ_per_mol": -412.1}, "other_saddles_or_held_points": {"about": "These are the structures' own B3LYP-D4 energies, with no thermal terms, above the reactants' complex. None is on the paths above.", "list": [{"between": ["the reactants' complex", "the products' complex"], "is_a_saddle": true, "energy_kJ_per_mol": 110.6, "changing_bonds_ang": ["Si–H 1.54", "Si–O 1.96", "H–O 1.83", "O–O 1.63", "O–H 1.56", "O–H 1.03"]}]}, "starts_in_the_search": 12002, "doubts": ["Some of these results are doubtful; see the notes after them."], "series": ["Si–H on cages cut from silicon, in which what changes is the site", "Si–H at a corner of a ten-atom cage cut from silicon and capped with H, as on a (111) face with each etchant"], "structures_ang": {"the separate cluster": ["Si 2.608 -0.470 -0.555", "Si 1.339 -1.629 1.045", "Si -0.480 -2.666 -0.016", "Si -1.821 -1.046 -1.058", "Si -0.543 0.114 -2.649", "Si 1.279 1.159 -1.601", "Si 0.479 2.664 0.014", "Si -0.793 1.516 1.619", "Si 0.545 -0.113 2.651", "Si -2.605 0.468 0.556", "H 3.126 -1.426 -1.574", "H 3.776 0.179 0.103", "H 2.189 -2.660 1.708", "H -1.287 -3.418 0.986", "H 0.016 -3.638 -1.030", "H -2.979 -1.706 -1.727", "H -0.052 -0.833 -3.688", "H -1.392 1.138 -3.322", "H 2.089 1.896 -2.615", "H -0.364 3.701 -0.643", "H 1.624 3.352 0.674", "H -1.299 2.478 2.642", "H -0.253 -0.840 3.678", "H 1.694 0.539 3.339", "H -3.433 -0.253 1.562", "H -3.466 1.494 -0.097"], "the reactants' complex": ["Si 2.454 -3.008 0.843", "Si 3.885 -1.270 0.172", "Si 3.661 0.556 1.633", "Si 1.435 1.312 1.623", "Si 0.129 -0.486 2.378", "Si 0.229 -2.251 0.835", "Si -0.291 -1.620 -1.365", "Si 1.076 0.169 -2.026", "H 0.728 0.594 -3.413", "Si 3.298 -0.595 -1.998", "Si 0.964 2.005 -0.570", "O -2.434 1.290 -3.121", "O -3.288 1.587 -2.006", "Cl -5.352 -0.579 -1.916", "O -2.194 2.782 1.956", "O -2.168 0.866 0.231", "O -3.815 -0.997 0.742", "H 2.827 -3.469 2.209", "H 2.608 -4.164 -0.085", "H 5.298 -1.752 0.186", "H 4.053 0.147 3.011", "H 4.578 1.649 1.205", "H 1.302 2.465 2.561", "H -1.268 -0.083 2.679", "H 0.732 -0.970 3.654", "H -0.672 -3.357 1.273", "H 0.019 -2.781 -2.249", "H -1.732 -1.310 -1.529", "H 4.213 0.491 -2.451", "H 3.455 -1.741 -2.938", "H -0.331 2.725 -0.671", "H 2.033 2.965 -0.971", "H -2.730 1.939 -3.786", "H -3.999 0.868 -2.049", "H -2.196 1.620 0.918", "H -1.551 3.464 1.700", "H -1.887 2.465 2.821", "H -2.807 0.100 0.510", "H -2.523 1.212 -0.651", "H -4.353 -0.975 -0.092", "H -3.383 -1.866 0.749"], "saddle 1": ["Si 1.756 3.418 1.653", "Si 0.826 1.837 3.120", "Si 2.530 0.484 4.004", "Si 3.680 -0.607 2.271", "Si 4.600 0.985 0.810", "Si 2.900 2.334 -0.087", "Si 1.382 0.996 -1.285", "Si 0.501 -0.569 0.219", "H -0.481 -1.521 -0.562", "Si -0.688 0.476 1.945", "Si 2.179 -1.965 1.074", "O -1.569 -2.063 -1.302", "O -2.794 -2.883 -2.185", "Cl -5.107 0.259 -3.420", "O -2.543 0.348 -1.622", "O -2.865 -1.663 -4.444", "O -5.004 -1.983 -1.243", "H 0.678 4.279 1.091", "H 2.702 4.290 2.403", "H 0.106 2.530 4.226", "H 1.944 -0.523 4.932", "H 3.484 1.327 4.776", "H 4.763 -1.460 2.839", "H 5.569 1.838 1.552", "H 5.333 0.297 -0.288", "H 3.492 3.346 -1.009", "H 0.289 1.830 -1.848", "H 2.068 0.287 -2.398", "H -1.793 1.286 1.362", "H -1.274 -0.555 2.843", "H 2.874 -2.656 -0.045", "H 1.569 -2.988 1.965", "H -1.973 -1.129 -1.423", "H -2.758 -2.417 -3.104", "H -5.191 -1.275 -1.908", "H -3.673 -2.560 -1.751", "H -2.792 0.759 -0.780", "H -3.567 -0.993 -4.249", "H -2.062 -1.147 -4.622", "H -5.730 -2.621 -1.333", "H -3.362 0.374 -2.173"], "the products' complex": ["Si -0.671 2.926 3.551", "Si -1.293 3.459 1.351", "Si -3.320 2.393 0.840", "Si -3.064 0.069 1.038", "Si -2.446 -0.455 3.240", "Si -0.419 0.603 3.766", "Si 1.251 -0.135 2.289", "Si 0.648 0.395 0.085", "H 2.436 -1.651 -1.020", "Si 0.370 2.719 -0.134", "Si -1.387 -0.668 -0.433", "O 1.905 -0.153 -0.896", "O 2.766 -2.568 -1.300", "Cl 1.915 0.456 -3.865", "O 3.893 -1.956 -3.527", "O 0.687 -3.756 -2.115", "O -0.116 -1.958 -3.957", "H -1.716 3.407 4.498", "H 0.608 3.607 3.894", "H -1.452 4.936 1.216", "H -3.740 2.741 -0.546", "H -4.383 2.862 1.772", "H -4.350 -0.610 0.701", "H -3.507 -0.003 4.183", "H -2.299 -1.930 3.387", "H -0.021 0.267 5.164", "H 1.430 -1.609 2.415", "H 2.550 0.515 2.621", "H -0.020 3.051 -1.533", "H 1.658 3.408 0.159", "H -1.782 -0.367 -1.838", "H -1.232 -2.145 -0.310", "H 1.893 0.113 -1.858", "H 3.293 -2.387 -2.163", "H 0.488 -1.179 -3.928", "H 4.810 -1.647 -3.455", "H 3.360 -1.149 -3.738", "H 0.011 -3.806 -1.420", "H 1.913 -3.093 -1.592", "H 0.331 -3.107 -2.784", "H -0.993 -1.596 -3.757"]}, "notes_on_the_results": {"doubts": ["The structures' own method gives a barrier 31 kJ/mol lower, so ωB97M-V's own saddle may lie elsewhere."]}, "run_times": ["search by a learned potential (OrbMol-v2) plus a model of solvation, 2 runs (41 atoms): 569 to 743 s each on 32 vCPUs (AMD EPYC, Intel Xeon).", "convergence of saddles, with the descents to their ends, by B3LYP-D4 in C-PCM water, in PySCF, 2 runs (41 atoms): 2,328 to 3,376 s each on 32 vCPUs (AMD EPYC).", "relaxation of the lowest candidates by B3LYP-D4 in C-PCM water, in PySCF, 3 runs (41 atoms): 636 to 1,813 s each on 32 vCPUs (AMD EPYC, Intel Xeon).", "vibrations by B3LYP-D4 in C-PCM water, in PySCF, 14 runs (26 to 41 atoms): 543 to 2,477 s each on 32 vCPUs (AMD EPYC, Intel Xeon).", "def2-TZVPD single points in PySCF, in four functionals in SMD water, and in ωB97M-V also in C-PCM and a vacuum, 5 runs (41 atoms): 1,052 to 1,556 s each on 16 vCPUs (AMD EPYC, Intel Xeon).", "search by a learned potential (OrbMol-v2) plus a model of solvation, 5 runs (15 to 27 atoms): 37 to 351 s each on 16 vCPUs (AMD EPYC, Intel Xeon).", "relaxation of the lowest candidates by B3LYP-D4 in C-PCM water, in PySCF, 2 runs (26 to 27 atoms): 52 to 78 s each on 16 vCPUs (AMD EPYC).", "relaxation of the lowest candidates by B3LYP-D4 in C-PCM water, in PySCF, 4 runs (3 to 15 atoms): 17 to 277 s each on 4 vCPUs (AMD EPYC, Intel Xeon).", "vibrations by B3LYP-D4 in C-PCM water, in PySCF, 4 runs (3 to 15 atoms): 7 to 371 s each on 4 vCPUs (AMD EPYC, Intel Xeon).", "def2-TZVPD single points in PySCF, in four functionals in SMD water, and in ωB97M-V also in C-PCM and a vacuum, 5 runs (3 to 26 atoms): 18 to 874 s each on 4 vCPUs (AMD EPYC, Intel Xeon).", "search by a learned potential (OrbMol-v2) plus a model of solvation, 2 runs (3 to 4 atoms): 10 to 60 s each on 4 vCPUs (AMD EPYC).", "def2-TZVPD single points in PySCF, in four functionals in SMD water, and in ωB97M-V also in C-PCM and a vacuum (27 atoms): 598 s on 8 vCPUs (AMD EPYC)."]}